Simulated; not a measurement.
{"formula": "Pb2GeF8", "space_group": "C2/m", "property": "effective masses", "method": {"name": "r²SCAN without spin–orbit coupling or phonons, as the bare bands' conductivity masses, averaged over each edge's carriers at 300 K", "program": "The DFT code and BoltzTraP2 26.3.1", "known_error": "Without spin–orbit coupling, masses in compounds of Tl, Pb, Bi, Po or At can be far off, and in our tests on two lead chalcogenides were about four times the measured ones or more."}, "notes": ["A carrier's mass is the harmonic mean over directions.", "The distance to the next band is the least at one k-point, among the states within 0.1 eV of the edge.", "Spin–orbit coupling on its heavy atoms can change the masses markedly.", "Coordinates of k are in the reciprocal axes of the conventional cell.", "The remaining notes are on the crystal's structure and ground state.", "Without spin–orbit coupling, the gap in r²SCAN of a halide of Tl or Pb is typically about 10% too narrow.", "With spin–orbit coupling a gap in r²SCAN is usually too narrow, so it needn't be nearer the real one than the gap without."], "structure": {"cell": {"a": 10.202, "b": 7.461, "c": 4.755, "beta": 108.64}, "sites": [["Pb", "4i", 0.3409, 0, 0.6582], ["Ge", "2a", 0, 0, 0], ["F", "4i", 0.1116, 0, 0.7818], ["F", "4i", 0.4164, 0, 0.1902], ["F", "8j", 0.109, 0.1717, 0.2361]], "relaxed_in": "r²SCAN", "starting_structure": "a calculated one from the Alexandria database"}, "values": {"electron_mass_mₑ": 0.88, "electron_masses_by_direction_mₑ": {"along b": 0.44, "at 3° from the normal to the ab plane": 1.3, "at 3° from a": 2.8}, "electron_density_of_states_mass_mₑ": 1.8, "effective_density_of_conduction_states_at_300_K_per_cm3": 5.8e+19, "conduction_bottom_at": "near k = (0, 0.61, 0)", "distance_to_the_next_conduction_band_eV": 1.17, "hole_mass_mₑ": 2.6, "hole_masses_by_direction_mₑ": {"at 9° from the normal to the ab plane": 1.4, "along b": 3.2, "at 9° from a": 7.9}, "hole_density_of_states_mass_mₑ": 6.1, "effective_density_of_valence_states_at_300_K_per_cm3": 3.8e+20, "valence_top_at": "near k = (1, 0.34, −0.5)", "distance_to_the_next_valence_band_eV": 0.03}, "ground_state": {"method": "r²SCAN", "program": "dft", "energy_above_hull_meV_per_atom": 8, "magnetic_order": "none"}, "run_times": {"this_property": ["r²SCAN single point with band energies, 2 runs (11 atoms, 60 k-points): 7 s (bands at 1 k-point) and 16 s (bands at 89 k-points) on 4 vCPUs (Intel Xeon).", "r²SCAN single point with band energies, 4 runs (11 atoms, 60 k-points): from 6 s (bands at 293 k-points) to 15 s (bands at 320 k-points) on 16 vCPUs, summing to 42 s.", "BoltzTraP2, band interpolation and Boltzmann transport (11 atoms, 3 bands, 594 irreducible k-points): 8 s on 4 vCPUs (AMD EPYC).", "Together these used 13 vCPU-minutes."]}}